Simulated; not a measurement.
{"title": "Diffusion of Mg through IrSi, by Si vacancies", "series": ["Guests in IrSi, on the Si site", "Mg in silicides, on a non-metal's site"], "method": "Plane-wave PAW DFT in our DFT code, in a neutral periodic cell of the ideal crystal, of fixed size, at 0 K, with no zero-point energy or spin–orbit coupling. The learned potential PET-OMat-S 1.0 proposed starting structures, and gives none of the values. r²SCAN relaxed them with quicker settings: a 2×2×2 k-mesh, a smearing of 0.2 eV, coarser grids, larger cores for a host's late metals, and plane waves that fade out around 390 eV. r²SCAN's energies are single points at those structures, on a 6×6×5 mesh (interpolated from a coarser one) with that cutoff at 570 eV and a search for lower electronic and magnetic states, and are extrapolated from a smearing of 0.1 eV to none. PBEsol, RPBE and optB86b-vdW gave single points on the coarse mesh, with spin only where r²SCAN has moments and with those structures stretched to each one's own lattice, and take r²SCAN's correction for the mesh.", "search": "The potential found 26 forms and tried 107 paths between them. r²SCAN then made 20 relaxations, screened the saddles that could matter by single points, and made 14 climbing-image elastic bands, from bent starts. No saddle's vibrations were calculated. The search allows one vacancy, within 4.9 Å of the guest, and at most one host atom on a wrong site, so it leaves out clusters of vacancies. This is diffusion through the perfect lattice, while in a real film grain boundaries are often much faster.", "definitions": "The migration barrier is the highest saddle of the lowest path found on which the guest can travel without end, over the defect's lowest form. The pair has to travel as a whole, so the vacancy must also get round the guest, or leave it and come back. A binding energy is positive where the two attract. The activation energies are the highest saddle over the lone guest on its site, with and without the cost of making the vacancy, and hold at low temperature while few guests are paired. But where a vacancy costs less than the binding energy, most guests on these sites are paired in equilibrium, so the one with equilibrium vacancies counts from the pair, and equals the migration barrier. Clusters aren't allowed for. A guest that prefers another sort of site has to pay that difference too. A removed host atom goes to a reservoir at either of two limits. Each is where the host meets that pure element (face-centred cubic Ir; diamond-cubic Si) or, if that comes first, where the other element's vacancies cost nothing. Each method has its own limits, which are named as in r²SCAN. These are outer bounds, which ignore antisites, the host's other compounds and any that the guest would form. A relaxation volume is by how much the defect would swell the crystal at a fixed shape (which the bulk modulus also assumes), and directions are on the conventional cell's three axes.", "known_errors": "Against measurements, the main method's activation energies with equilibrium vacancies, taken at a pure element's chemical potential or midway between the two and not at these records' narrower limits, were 51% off on average (2.25 eV, and at worst 101% too high, for Mo in MoSi₂) for 10 cases in TiC, ZrC, NbC, NiAl, MoSi₂, TiSi₂, CoSi₂ and TiN, and 9 were too high. That misses our mark for the values. The other functionals erred alike. The cell's size and the search's limits explain a part. The rest, which wasn't tested, is probably that real samples are off stoichiometry, and diffuse by clusters of defects or along boundaries. So diffusion in a real film may be many decades faster. The barrier wasn't checked apart from the other terms. In tests, a final mesh 1.6 times as dense moved 9 barriers by 0.01 eV on average (0.4% of their size, and 0.03 eV at most), and 21 vacancies' formation energies by 0.03 eV on average (1.4% of their size, and 0.13 eV at most). Cells of twice the size moved 14 barriers by 0.09 eV on average (3.0% of their size, and 0.39 eV at most), and 12 vacancies' formation energies by 0.07 eV on average (2.3% of their size, and 0.29 eV at most). VASP in our DFT code's place moved 7 barriers by 0.01 eV on average (0.3% of their size, and 0.02 eV at most), and 4 vacancies' formation energies by 0.01 eV on average (0.3% of their size, and 0.02 eV at most). The search can miss a lower path or form. Of 53 routes that a test searched again, twice as hard and with other potentials, 4 ended with a saddle or a resting form over 0.1 eV lower, and 2 with one that much higher, by up to 23% of the barrier. Binding energies are less sure in proportion. The denser mesh moved 7 of them by 0.03 eV on average (9% of their size, and 0.06 eV at most), and the larger cells moved 10 by 0.04 eV (10%, and 0.14 eV at most).", "doubts": ["Some of these results are doubtful; see the notes after them."], "host": {"name": "IrSi", "structure": "MnP type", "space_group": "Pnma (62)", "r²SCAN lattice constants, Å": [5.54, 3.259, 6.265], "r²SCAN bulk modulus, GPa": 242, "supercell": "96 sites, at least 11.61 Å from their images", "formation energy, eV per atom": {"r²SCAN": -0.73, "PBEsol": -0.73, "RPBE": -0.66, "optB86b-vdW": -0.65}, "r²SCAN mean Bader charges, e": {"Ir": -1.32, "Si": 1.32}, "r²SCAN chemical potentials, in eV from the pure elements'": {"Ir-rich": {"Ir": 0.0, "Si": -1.46}, "Si-rich": {"Ir": -1.46, "Si": 0.0}}}, "values": {"migration barrier, eV": {"r²SCAN": 1.29, "PBEsol": 1.29, "RPBE": 1.22, "optB86b-vdW": 1.25}, "vacancy's formation energy, eV": {"against pure Si": {"PBEsol": 3.62, "RPBE": 3.24, "optB86b-vdW": 3.47}, "Ir-rich": {"PBEsol": 2.17, "RPBE": 1.91, "optB86b-vdW": 2.17}, "Si-rich": {"PBEsol": 3.62, "RPBE": 3.24, "optB86b-vdW": 3.47}}, "activation energy with equilibrium vacancies, eV": {"Ir-rich": {"PBEsol": 3.21, "RPBE": 2.81, "optB86b-vdW": 3.13}, "Si-rich": {"r²SCAN": 4.49, "PBEsol": 4.66, "RPBE": 4.13, "optB86b-vdW": 4.43}}, "binding energy of the lowest pair, eV": {"r²SCAN": 0.33, "PBEsol": 0.25, "RPBE": 0.32, "optB86b-vdW": 0.28}, "activation energy at a fixed concentration of vacancies, eV": {"r²SCAN": 0.97, "PBEsol": 1.04, "RPBE": 0.9, "optB86b-vdW": 0.96}, "r²SCAN binding energy of a pair 4.87 Å apart, partly with the quicker settings, eV": 0.13, "the path's highest hop that moves the guest": {"in which": "the guest moves 2.14 Å", "its top over the lowest pair, eV": {"r²SCAN": 0.31, "PBEsol": 0.27, "RPBE": 0.27, "optB86b-vdW": 0.27}}, "directions": "That barrier is for travel along [0 1 0] or any equivalent. A vacancy that goes further than 4.9 Å from the guest wasn't tried, and might open more directions at that barrier.", "migration barrier in all three dimensions (an upper bound), eV": {"r²SCAN": 2.04, "PBEsol": 2.05, "RPBE": 1.89, "optB86b-vdW": 1.92}}, "rates": {"about": "Each is log₁₀ of a rate in s⁻¹, as ν exp(−E/kT) with that functional's energy. ν is 8.9 THz, the frequency in a sine-shaped well of the limiting hop's r²SCAN height, length and mass. That leaves out the entropy and the number of equivalent hops, which can add two or more decades, and an error of 0.1 eV is 0.75 decades at 400 °C.", "one pair's passages over the highest saddle": {"100 °C": {"r²SCAN": -4.5, "PBEsol": -4.5, "RPBE": -3.5, "optB86b-vdW": -3.9}, "400 °C": {"r²SCAN": 3.3, "PBEsol": 3.3, "RPBE": 3.8, "optB86b-vdW": 3.6}, "800 °C": {"r²SCAN": 6.9, "PBEsol": 6.9, "RPBE": 7.2, "optB86b-vdW": 7.1}}}, "the lowest form, in r²SCAN": {"form": "The guest is on a site of Si, 0.3 Å from its centre. Empty site: Si (2.4 Å from the guest).", "guest's nearest atoms' distances, Å": {"Ir": [2.57, 2.6, 2.64, 2.64, 2.68, 2.92], "Si": [2.67, 2.87]}, "guest's Bader charge, e": 1.6, "guest's Bader volume, Å³": 5.4, "guest's moment, μB": 0.0, "relaxation volume, Å³": 0.3, "atoms around the guest (x y z from it, Å)": "Ir -0.87 -1.60 1.82; Ir -0.82 0.37 -2.44; Ir -0.91 1.93 1.55; Ir 2.00 0.30 -1.70; Si -1.85 1.79 -0.72; Ir 1.93 -1.54 1.05; Si 0.10 -2.87 0.03; Ir 1.91 1.98 0.97; Si -2.50 0.20 2.37; Si 0.17 3.45 0.05; Si 0.85 -1.30 -3.10"}, "the highest saddle, in r²SCAN": {"on a hop in which": "an atom of Si moves 1.66 Å", "that atom's nearest atoms' distances, Å": {"Ir": [2.33, 2.38, 2.39, 2.42, 2.9], "Mg": [2.47], "Si": [2.87]}, "guest's nearest atoms' distances, Å": {"Si": [2.47, 3.01], "Ir": [2.5, 2.53, 2.6, 2.61, 2.65, 2.75]}, "guest's Bader charge, e": 1.6, "guest's Bader volume, Å³": 4.9, "guest's moment, μB": 0.0, "relaxation volume, Å³": 3.1, "atoms around the guest (x y z from it, Å)": "Si -2.35 0.64 -0.39; Ir 1.63 0.16 -1.89; Ir 1.54 -1.79 0.92; Ir -1.30 -1.60 1.59; Ir 1.53 1.93 0.87; Ir -1.32 1.75 1.49; Ir -1.26 0.14 -2.44; Si -0.32 -2.99 -0.13; Si -0.30 3.21 -0.14; Si 2.43 0.08 2.19"}, "path": {"about": "Energies here are r²SCAN's with the quicker settings, over form A, which is the lowest with the final ones. These hops can be repeated without end, and each round advances the guest by 1.63 Å along [0 1 0] on average.", "forms": {"A": {"energy, eV": 0.0, "form": "The guest is on a site of Si, 0.3 Å from its centre. Empty site: Si (2.4 Å from the guest)."}, "B": {"energy, eV": 1.09, "form": "The guest is on a site of Si, 0.34 Å from its centre. Empty or shared sites: Si (3.0 Å from the guest), Si (3.0 Å from the guest). An atom of Si (2.4 Å from the guest) lies off the sites, 2.35 Å from an atom of Ir."}}, "hops": [{"from": "A", "to": "B", "in which": "an atom of Si moves 1.66 Å", "top, eV": 1.26}, {"from": "B", "to": "A", "in which": "an atom of Si moves 1.66 Å", "top, eV": 1.26}, {"from": "A", "to": "A", "in which": "the guest moves 2.14 Å", "top, eV": 0.33}]}, "notes_on_the_results": {"doubts": ["A host atom's hop limits the path, and atoms can take wrong sites well under its top. Cycles with two host atoms on wrong sites weren't tried, so the barrier is an upper bound."]}, "run_times": ["r²SCAN relaxation of the perfect supercell, in our DFT code (96 atoms): 40 s on 16 vCPUs (AMD EPYC).", "r²SCAN single points at the full cutoff, on the fine mesh with a search for lower electronic states, and on the coarse mesh, in our DFT code, 9 runs (95 to 96 atoms): 31 to 50 s each on one H100.", "single points in PBEsol, RPBE, optB86b-vdW, in our DFT code, 4 runs (95 to 96 atoms): 10 to 34 s each on one H100.", "relaxations of a reference crystal or molecule in each functional, in our DFT code, 8 runs (1 to 8 atoms): 7 to 105 s each on 8 vCPUs (AMD EPYC, AMD EPYC 9755).", "a search for forms and paths with the learned potential PET-OMat-S 1.0, which only proposes structures (95 atoms): 1,018 s on 8 vCPUs (AMD EPYC).", "a stretch of the search for the lowest path, which is many r²SCAN relaxations and elastic bands, in our DFT code (95 atoms): 212 s on one H100.", "a search for single sites' forms with the learned potential PET-OMat-S 1.0, which only proposes structures, 2 runs (95 to 96 atoms): 68 to 325 s each on 4 vCPUs (AMD EPYC).", "r²SCAN relaxations of one site, in our DFT code, 2 runs (95 to 96 atoms): 65 to 155 s each on 8 vCPUs (AMD EPYC, AMD EPYC 9755)."]}